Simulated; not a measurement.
{"formula": "In3GaP4", "space_group": "P-43m", "property": "large polarons", "method": {"name": "r²SCAN, by Fröhlich's model and Feynman's solution of it, from the band masses, the Born charges and the vibrations at Γ", "program": "dft", "known_error": "In our tests on six simple semiconductors and halides, the electrons' coupling lay within 20% of the value that follows from measurements in five (listed by Devreese, arXiv:cond-mat/0004497) and was half of it in CuCl (whose measured phonon we took from memory), and holes, edges of d or f bands and compounds of Pb, Bi or Po weren't tested."}, "notes": ["Spin–orbit coupling is left out. Where an edge is made of the levels of In, other than s levels, it can change that carrier's mass severalfold, and the other values change with the mass.", "Masses are in electron masses, at the polar phonons' energy from each band edge, and α is the Fröhlich coupling. The model leaves out short-range forces, which can trap a carrier whatever its α.", "The remaining notes are on the crystal's structure and ground state.", "The gap in r²SCAN is typically 20 to 30% too narrow, by our tests."], "caution": "Some of these results are doubtful; see the notes after them.", "structure": {"cell": {"a": 5.792}, "sites": [["In", "3c", 0, 0.5, 0.5], ["Ga", "1a", 0, 0, 0], ["P", "4e", 0.2388, 0.2388, 0.2388]], "relaxed_in": "r²SCAN", "starting_structure": "a calculated one from the Alexandria database"}, "values": {"electron_frohlich_coupling": 0.125, "electron_polaron_binding_meV": 5.4, "electron_polaron_mass_m_e": 0.093, "hole_frohlich_coupling": 0.297, "hole_polaron_binding_meV": 13, "hole_polaron_mass_m_e": 0.58, "mean_longitudinal_polar_phonon_meV": 43}, "ground_state": {"method": "r²SCAN", "program": "dft", "energy_above_hull_meV_per_atom": 19, "magnetic_order": "none"}, "notes_on_the_results": {"notes": ["ε∞ is 9.72 and ε₀ is 12.5, and 1/ε∞ − 1/ε₀, as a mean over directions, is 0.0231. The longitudinal polar modes that screen most lie at about 44 meV.", "Electrons, at Γ: the conductivity mass is 0.091, and α uses ⟨√m⟩² = 0.091. Summed over the polar modes, α is 0.12, and with a mean phonon of 43 meV the length √(ħ/2mω) is 31.2 Å. The polaron is bound by 5.4 meV, and its mass is 0.093.", "Holes, at Γ: the conductivity mass is 0.55, and α uses ⟨√m⟩² = 0.52, over 3 bands. Summed over the polar modes, α is 0.30, and with a mean phonon of 43 meV the length √(ħ/2mω) is 13.1 Å. The polaron is bound by 12.8 meV, and its mass is 0.58. By direction and band, the masses run from about 0.074 to 2.5 or more, so one mass stands for them only roughly.", "With so narrow a calculated gap, ε∞ and a light band's mass can be far off, and the polarons' values with them."]}, "run_times": {"this_property": ["r²SCAN DFPT Γ-point phonons, permittivity and Born charges with their ground state (8 atoms, 108 k-points, 500-point k-mesh for the density and further k-points of its own for the field's response): 28 s on 16 vCPUs (AMD EPYC).", "r²SCAN single point with band energies, 2 runs (8 atoms, 54 k-points): 6 s (bands at 2 k-points) and 19 s (bands at 49 k-points) on 4 vCPUs (AMD EPYC).", "Together these used 9.1 vCPU-minutes."]}}